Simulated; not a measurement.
{"formula": "DyMn4Al8", "space_group": "I4/mmm", "property": "magnetic ordering temperature, exchange couplings and magnons", "method": {"name": "r²SCAN linear response, with a classical Monte Carlo", "program": "Our DFT code and UppASD 6.0.2"}, "notes": ["The spins are turned slightly, with all the electrons free to relax, and the energy is mapped on E = −Σ J e·e over pairs of unit vectors, so a positive J favours parallel spins.", "The Curie–Weiss temperature is much rougher than an ordering temperature, and can have the wrong sign where couplings compete.", "A coupling's neighbours are the number of such pairs that an atom of its first site has, on average.", "The remaining notes are on the crystal's structure and ground state.", "Dy is calculated as trivalent, with its 4f electrons held in the core, so their moment and levels are left out. Its PAW file is pslibrary's, regenerated with an added f projector that was set by agreement with VASP.", "A non-collinear magnetic order, of which none was calculated, may be lower.", "r²SCAN can give a metal moments that are too large, or that the real one lacks, and can choose the wrong order."], "caution": "Some of these results are doubtful; see the notes after them.", "structure": {"cell": {"a": 8.885, "c": 5.084}, "sites": [["Dy", "2a", 0, 0, 0], ["Mn", "8f", 0.25, 0.25, 0.25], ["Al", "8i", 0.3419, 0, 0], ["Al", "8j", 0.279, 0.5, 0]], "relaxed_in": "r²SCAN", "starting_structure": "a calculated one from the Materials Project"}, "values": {"neel_temperature_without_4f_moments_K": 709, "mean_field_temperature_without_4f_moments_K": 964, "curie_weiss_temperature_without_4f_moments_K": -897, "model_keeps_the_order": true, "magnon_bandwidth_meV": 311, "fastest_magnon_speed_km_per_s": 110, "slowest_magnon_speed_km_per_s": 53, "mean_spins_with_what_they_induce_μB": {"Mn": 2.53}, "chief_couplings": [{"pair": "Mn–Mn", "distance_Å": 2.54, "neighbours": 2, "spins": "opposed", "J_meV": -32.8}, {"pair": "Mn–Mn", "distance_Å": 4.44, "neighbours": 4, "spins": "opposed", "J_meV": -21.9}, {"pair": "Mn–Mn", "distance_Å": 5.08, "neighbours": 2, "spins": "parallel", "J_meV": -45.7}, {"pair": "Mn–Mn", "distance_Å": 5.12, "neighbours": 4, "spins": "parallel", "J_meV": 21.4}, {"pair": "Mn–Mn", "distance_Å": 5.12, "neighbours": 4, "spins": "parallel", "J_meV": -4.6}, {"pair": "Mn–Mn", "distance_Å": 6.28, "neighbours": 2, "spins": "parallel", "J_meV": 12.4}, {"pair": "Mn–Mn", "distance_Å": 6.28, "neighbours": 2, "spins": "parallel", "J_meV": -0.1}, {"pair": "Mn–Mn", "distance_Å": 6.75, "neighbours": 8, "spins": "opposed", "J_meV": -4.7}, {"pair": "Mn–Mn", "distance_Å": 6.78, "neighbours": 4, "spins": "opposed", "J_meV": -5.6}, {"pair": "Mn–Mn", "distance_Å": 6.78, "neighbours": 2, "spins": "opposed", "J_meV": 3.6}, {"pair": "Mn–Mn", "distance_Å": 6.78, "neighbours": 2, "spins": "opposed", "J_meV": -0.7}]}, "ground_state": {"method": "r²SCAN", "program": "our DFT code", "energy_above_hull_meV_per_atom": 0, "magnetic_order_without_4f_moments": "antiferromagnetic"}, "notes_on_the_results": {"notes": ["With all its spins parallel, the crystal lies 23 meV per spin above this order in r²SCAN, which is far less than in the model. So its spins don't follow the model, and none of these values can be relied on.", "In this calculation it is a metal. The 4f spins of Dy are left out, since those electrons are held in the core. So these results are for the other spins alone. In the real crystal the 4f spins couple to those, which can change the order, its temperature and its magnons, most where the other spins' own couplings are weak.", "All of one atom's couplings add up to: Mn +249 meV. In such a sum each counts as positive where it favours this order. The model fades them out between 12 and 24 Å, and each sum is of the faded ones, though the chief couplings are given whole. Couplings that aren't listed change these sums markedly. In the model, parallel spins lie 241 meV per spin above this order, with the structure held.", "In the model this order is stable against every small turn, so no spiral, canting or other order lies lower.", "Couplings that oppose this order cancel 42% of those that favour it. The Monte Carlo's figure is sensitive to errors in that share.", "The magnons are from linear spin-wave theory without anisotropy. The higher magnons would be broadened by the electrons' spin flips.", "The response is on a k-mesh of 250 points, with a smearing of 0.1 eV.", "A metal's distant couplings converge slowly. In our test on 142 metals of up to 16 atoms, by the force theorem, a k-mesh 1.5 times as fine, with the couplings faded out by 36 Å, changed the mean-field temperature by a median 1%. It changed those stiffnesses and magnon speeds that we would give as values by a median 3%, and one in ten by over 14%, and it reversed the order's stability against small turns in 9 of the metals.", "The remaining notes are on the crystal's structure and ground state.", "Against the structure on which the magnetic orders were first compared, the lowest one's relaxation strains the crystal by up to 2.3% and shifts atoms by up to 0.04 Å."]}, "run_times": {"this_property": ["Our DFT code, r²SCAN single point (26 atoms, 54 k-points, spin-polarised, light settings): 27 s on 4 vCPUs (AMD EPYC).", "Our DFT code, r²SCAN single point with exchange couplings (26 atoms, 250 k-points, spin-polarised): 15 min on 16 vCPUs (Intel Xeon).", "UppASD, classical Heisenberg Monte Carlo temperature scan with the model's ground state and spin waves (8 spins and 4,712 couplings per cell, supercells of some thousands of spins): 4.1 min on 4 vCPUs (AMD EPYC).", "Together these used 4.3 vCPU-hours."]}}